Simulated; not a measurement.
{"series": "Permittivity and gap: rutile TiO₂, as a (hkl) film at 0% biaxial strain", "what_changes": "the film's plane", "about": "These values are gathered from the members' own records, and the series may have further members that aren't given here. A pair of members is compared in the methods that have both. The methods disagree on it if two put it in opposite orders, each by more than any stated margin, and it's otherwise too close to tell if one is within that margin. Signs are counted likewise. A percentage is null where the mean size is within the margin. Agreement between methods doesn't show that they're right.", "quantities": [{"quantity": "1000 over the static permittivity normal to the film", "methods_and_checks": ["DFT in VASP at 0 K, in small ordered cells, from structures that the learned potential PET-MAD proposed. Each functional has its own relaxations. A ferroelectric cell's permittivity is that of one frozen domain. So a dopant or strain that makes it more polar can lower it here, and yet raise it at room temperature, by bringing the Curie point nearer. No such permittivity has a check against measurements. Of the checks against measurements that bear on such cells, r²SCAN+rVV10 passed 1 and missed 3, as the members' records say. Undoped rutile TiO₂ is much too soft here. Its permittivity in r²SCAN+rVV10 is about 270 along a and 440 along c, against a measured 90 and 167 at room temperature, and 115 and 251 at 4 K (Samara and Peercy). So it probably turns polar too readily with strain or dopants. In PBEsol even the stress-free crystal distorts, by its vibration at (½, ½, ¼), which the real one doesn't."], "members": [{"member": "(001)", "note": "Its own record lists a doubt.", "r²SCAN+rVV10": 2.3, "PBEsol": 1.1, "LDA": 3.0}, {"member": "(100)", "note": "Its own record lists a doubt.", "r²SCAN+rVV10": 3.7, "PBEsol": 3.4, "LDA": 5.1}, {"member": "(101)", "note": "Its own record lists a doubt.", "r²SCAN+rVV10": 2.6, "PBEsol": 1.4, "LDA": 3.4}, {"member": "(110)", "note": "Its own record lists a doubt.", "r²SCAN+rVV10": 3.7, "PBEsol": 3.4, "LDA": 5.1}, {"member": "(111)", "note": "Its own record lists a doubt.", "r²SCAN+rVV10": 2.8, "PBEsol": 1.7, "LDA": 3.7}], "agreement": {"margin": 0.3, "all methods": {"on_each_member's_sign": {"agree": 5, "disagree": 0}, "on_each_pair's_order": {"agree": 7, "disagree": 0, "too_close_to_tell": 3}}, "PBEsol against r²SCAN+rVV10": {"on_each_member's_sign": {"agree": 5, "disagree": 0}, "on_each_pair's_order": {"agree": 7, "disagree": 0, "too_close_to_tell": 3}, "mean_difference": -0.82, "mean_absolute_difference_as_percent_of_the_mean_size": 27.2, "mean_absolute_difference_in_changes_between_members_as_percent_of_their_mean_size": 69.2}, "LDA against r²SCAN+rVV10": {"on_each_member's_sign": {"agree": 5, "disagree": 0}, "on_each_pair's_order": {"agree": 7, "disagree": 0, "too_close_to_tell": 3}, "mean_difference": 1.04, "mean_absolute_difference_as_percent_of_the_mean_size": 34.4, "mean_absolute_difference_in_changes_between_members_as_percent_of_their_mean_size": 51.3}}}, {"quantity": "1000 over the mean static permittivity", "methods_and_checks": ["DFT in VASP at 0 K, in small ordered cells, from structures that the learned potential PET-MAD proposed. Each functional has its own relaxations. A ferroelectric cell's permittivity is that of one frozen domain. So a dopant or strain that makes it more polar can lower it here, and yet raise it at room temperature, by bringing the Curie point nearer. No such permittivity has a check against measurements. Of the checks against measurements that bear on such cells, r²SCAN+rVV10 passed 1 and missed 3, as the members' records say. Undoped rutile TiO₂ is much too soft here. Its permittivity in r²SCAN+rVV10 is about 270 along a and 440 along c, against a measured 90 and 167 at room temperature, and 115 and 251 at 4 K (Samara and Peercy). So it probably turns polar too readily with strain or dopants. In PBEsol even the stress-free crystal distorts, by its vibration at (½, ½, ¼), which the real one doesn't."], "members": [{"member": "(001)", "note": "Its own record lists a doubt.", "r²SCAN+rVV10": 3.1, "PBEsol": 2.0, "LDA": 4.1}, {"member": "(100)", "note": "Its own record lists a doubt.", "r²SCAN+rVV10": 3.1, "PBEsol": 2.0, "LDA": 4.1}, {"member": "(101)", "note": "Its own record lists a doubt.", "r²SCAN+rVV10": 3.1, "PBEsol": 2.1, "LDA": 4.1}, {"member": "(110)", "note": "Its own record lists a doubt.", "r²SCAN+rVV10": 3.1, "PBEsol": 2.0, "LDA": 4.1}, {"member": "(111)", "note": "Its own record lists a doubt.", "r²SCAN+rVV10": 3.1, "PBEsol": 2.1, "LDA": 4.1}], "agreement": {"margin": 0.3, "all methods": {"on_each_member's_sign": {"agree": 5, "disagree": 0}, "on_each_pair's_order": {"agree": 0, "disagree": 0, "too_close_to_tell": 10}}, "PBEsol against r²SCAN+rVV10": {"on_each_member's_sign": {"agree": 5, "disagree": 0}, "on_each_pair's_order": {"agree": 0, "disagree": 0, "too_close_to_tell": 10}, "mean_difference": -1.06, "mean_absolute_difference_as_percent_of_the_mean_size": 34.2, "mean_absolute_difference_in_changes_between_members_as_percent_of_their_mean_size": null}, "LDA against r²SCAN+rVV10": {"on_each_member's_sign": {"agree": 5, "disagree": 0}, "on_each_pair's_order": {"agree": 0, "disagree": 0, "too_close_to_tell": 10}, "mean_difference": 1.0, "mean_absolute_difference_as_percent_of_the_mean_size": 32.3, "mean_absolute_difference_in_changes_between_members_as_percent_of_their_mean_size": null}}}, {"quantity": "the permittivity between fields of ±1 MV/cm normal to the film", "methods_and_checks": ["DFT in VASP at 0 K, in small ordered cells, from structures that the learned potential PET-MAD proposed. Each functional has its own relaxations. Of the checks against measurements that bear on such cells, r²SCAN+rVV10 passed none and missed 1, as the members' records say."], "members": [{"member": "(001)", "note": "Its own record lists a doubt.", "r²SCAN+rVV10": 304.0, "PBEsol": 415.0, "LDA": 272.0}, {"member": "(100)", "note": "Its own record lists a doubt.", "r²SCAN+rVV10": 211.0, "PBEsol": 264.0, "LDA": 176.0}, {"member": "(101)", "note": "Its own record lists a doubt.", "r²SCAN+rVV10": 273.0, "PBEsol": 366.0, "LDA": 238.0}, {"member": "(110)", "note": "Its own record lists a doubt.", "r²SCAN+rVV10": 193.0, "PBEsol": 225.0, "LDA": 163.0}, {"member": "(111)", "note": "Its own record lists a doubt.", "r²SCAN+rVV10": 254.0, "PBEsol": 335.0, "LDA": 220.0}], "agreement": {"margin": 8.2, "all methods": {"on_each_member's_sign": {"agree": 5, "disagree": 0}, "on_each_pair's_order": {"agree": 10, "disagree": 0}}, "PBEsol against r²SCAN+rVV10": {"on_each_member's_sign": {"agree": 5, "disagree": 0}, "on_each_pair's_order": {"agree": 10, "disagree": 0}, "mean_difference": 74.0, "mean_absolute_difference_as_percent_of_the_mean_size": 30.0, "mean_absolute_difference_in_changes_between_members_as_percent_of_their_mean_size": 69.7}, "LDA against r²SCAN+rVV10": {"on_each_member's_sign": {"agree": 5, "disagree": 0}, "on_each_pair's_order": {"agree": 10, "disagree": 0}, "mean_difference": -33.2, "mean_absolute_difference_as_percent_of_the_mean_size": 13.4, "mean_absolute_difference_in_changes_between_members_as_percent_of_their_mean_size": 4.6}}}, {"quantity": "the gap, in eV", "methods_and_checks": ["DFT in VASP at 0 K, in small ordered cells, from structures that the learned potential PET-MAD proposed. Each functional has its own relaxations, but for the hybrids and any G₀W₀, which are on the r²SCAN+rVV10 structures. Of the checks against measurements that bear on such cells, HSE06 passed 1 and missed none, as the members' records say."], "members": [{"member": "(001)", "note": "Its own record lists a doubt.", "r²SCAN+rVV10": 2.21, "PBEsol": 1.87, "LDA": 1.84, "HSE06": 3.4, "dielectric-dependent hybrid": 3.0}, {"member": "(100)", "note": "Its own record lists a doubt.", "r²SCAN+rVV10": 2.21, "PBEsol": 1.87, "LDA": 1.84, "HSE06": 3.4, "dielectric-dependent hybrid": 3.0}, {"member": "(101)", "note": "Its own record lists a doubt.", "r²SCAN+rVV10": 2.21, "PBEsol": 1.87, "LDA": 1.84, "HSE06": 3.4, "dielectric-dependent hybrid": 3.0}, {"member": "(110)", "note": "Its own record lists a doubt.", "r²SCAN+rVV10": 2.21, "PBEsol": 1.87, "LDA": 1.84, "HSE06": 3.4, "dielectric-dependent hybrid": 3.0, "G₀W₀": 3.56}, {"member": "(111)", "note": "Its own record lists a doubt.", "r²SCAN+rVV10": 2.21, "PBEsol": 1.87, "LDA": 1.84, "HSE06": 3.4, "dielectric-dependent hybrid": 3.0}], "agreement": {"margin": 0.02, "all methods": {"on_each_member's_sign": {"agree": 5, "disagree": 0}, "on_each_pair's_order": {"agree": 0, "disagree": 0, "too_close_to_tell": 10}}, "PBEsol against r²SCAN+rVV10": {"on_each_member's_sign": {"agree": 5, "disagree": 0}, "on_each_pair's_order": {"agree": 0, "disagree": 0, "too_close_to_tell": 10}, "mean_difference": -0.34, "mean_absolute_difference_as_percent_of_the_mean_size": 15.4, "mean_absolute_difference_in_changes_between_members_as_percent_of_their_mean_size": null}, "LDA against r²SCAN+rVV10": {"on_each_member's_sign": {"agree": 5, "disagree": 0}, "on_each_pair's_order": {"agree": 0, "disagree": 0, "too_close_to_tell": 10}, "mean_difference": -0.37, "mean_absolute_difference_as_percent_of_the_mean_size": 16.7, "mean_absolute_difference_in_changes_between_members_as_percent_of_their_mean_size": null}, "HSE06 against r²SCAN+rVV10": {"on_each_member's_sign": {"agree": 5, "disagree": 0}, "on_each_pair's_order": {"agree": 0, "disagree": 0, "too_close_to_tell": 10}, "mean_difference": 1.19, "mean_absolute_difference_as_percent_of_the_mean_size": 53.8, "mean_absolute_difference_in_changes_between_members_as_percent_of_their_mean_size": null}, "dielectric-dependent hybrid against r²SCAN+rVV10": {"on_each_member's_sign": {"agree": 5, "disagree": 0}, "on_each_pair's_order": {"agree": 0, "disagree": 0, "too_close_to_tell": 10}, "mean_difference": 0.79, "mean_absolute_difference_as_percent_of_the_mean_size": 35.7, "mean_absolute_difference_in_changes_between_members_as_percent_of_their_mean_size": null}}}]}